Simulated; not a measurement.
{"fragment": "CoCl", "formula": "CoCl", "covered_by": "Cl*, 6 in the cell, or 6.6 a nm²", "face": "CoAl(110)", "about": "Part of a network of reactions for the thermal atomic layer deposition of CoAl on itself. The slab was cut from the crystal at rev-vdW-DF2's lattice (a = 2.839 Å), and is 6.2 Å thick, with its lowest 50% of atoms held and Al and Co outermost. It's the face that NiAl and RhAl have lowest in rev-vdW-DF2, and its surface energy is 5% above that of CoAl's own lowest, (210), at the middle of the film's range of chemical potentials. In rev-vdW-DF2's tests of this slab with Cl, CO and an adatom, a finer k-mesh than the energies' moved an energy of adsorption by up to 0.02 eV (0.8%), a wider cell (where the site was the same) by 0.006 eV (0.3%), and more held layers by 0.04 eV (1.9%), where the percentages are of those energies' mean size. The clean slab has no moment in rev-vdW-DF2, but r²SCAN+rVV10 has a magnetic state that is 41 meV an atom lower, which isn't used.", "method": "Plane-wave PAW DFT in our DFT code. rev-vdW-DF2 made the structures and vibrations, from starts that learned potentials proposed, and r²SCAN+rVV10, optB88-vdW and RPBE are single points on those structures. optB88-vdW is close kin to rev-vdW-DF2, so their agreement shows little. RPBE has no dispersion, so it binds large fragments too weakly, to the slab and to each other. A star marks what is adsorbed. Energies are electronic, with no zero-point energy unless they say so. PET-MAD ran with D3 dispersion. The slab is Al32Co32, with its lowest 32 atoms held, in a cell of 0.91 nm² by 22.5 Å, with a dipole correction. Its k-mesh is 2×2 shifted for structures and 3×3 shifted for energies, which are extrapolated from a Gaussian smearing of 0.2 eV. Each energy had a search for lower electronic states. rev-vdW-DF2's also tested for a magnet, and the other methods have spin only where it found one. In a bond or a structure the slab's atoms are marked (s) and the layer's (l), and z is from the slab's highest atom under the layer alone. Atoms count as bonded within 1.22 times the sum of their covalent radii plus 0.1 Å, and hollows of different stacking aren't told apart. Wavenumbers are with the slab held still, so by the reduced mass the stretch of a bond to one of its atoms is too low, by up to about half where that atom is much the lighter. The layer is held still too, so the stretch of a heavy atom's bond to one of its light atoms can be several times too low. The layer's copies are spectators, and whatever the equation names is added to them. Every structure has that same count, which stay whole on the slab but are arranged anew, and its energy is taken against the layer alone, as its own search arranged it, which needn't be the lowest way. What is added can squeeze the spectators into the rest of a small cell, which can cost more than on a wide face at this coverage. Only a metal atom that is added, bare or in a complex, may bond to spectators, and not if one of its ligands is their like. Any other bond to one counts as another species, and so as another step. Whether such a layer would form, or last at a process's temperature, isn't tested here.", "the_layer_alone_in_rev-vdW-DF2": {"copies_by_their_bonds": {"Cl to 2 Al and 1 Co": 2, "Cl to 1 Al and 2 Co": 2, "Cl to 1 Al and 1 Co": 2}}, "known_errors": ["Against 9 binding energies of H, O and small molecules on Ru, Rh and Ir, derived from measurements, the mean absolute error was 0.33 eV (29% of the mean size) in rev-vdW-DF2, 0.49 (43%) in r²SCAN+rVV10, 0.33 (29%) in optB88-vdW and 0.29 (25%) in RPBE. In rev-vdW-DF2, all of them were too strong. RPBE's error is mostly that of NH₃ and two alkanes, which it binds too weakly or not at all. In rev-vdW-DF2, 7 differences between them of over 0.2 eV (0.61 on average) were 25% off, and 100% had the right sign. So rev-vdW-DF2 missed our pass mark (0.2 eV and 25%, with differences under 50% off and 85% right in sign). Trends between faces are barely tested. No measured case had a halogen, a precursor or a large ligand, or was on Mo or a compound.", "In all 26 whole reactions that were checked against tabulated enthalpies (of metal halides, carbonyls and RuO₄), all four methods put the way from the gaseous precursor to the film too far uphill, by a mean 1.6 to 1.9 eV a molecule (47% to 57% of the mean size). Their spread doesn't show this error, and how it's shared among the steps is unknown.", "That check is of clean faces. Among spectators only two values were checked, water's binding among O on Ru and CO's barrier to burning among O on Rh (with 0.44 of a layer, against the measured 0.5), and the mean absolute error was 0.18 eV (20% of the mean size) in rev-vdW-DF2, 0.33 (37%) in r²SCAN+rVV10, 0.18 (21%) in optB88-vdW and 0.27 (30%) in RPBE. These are too few for a pass.", "A lower arrangement may exist. A fragment that is no step's reactant has seldom had such a start.", "Of 161 random states and tops on covered faces, a search twice as long from another seed found one lower by over 0.1 eV for 29 (18%), by 1.12 eV at most, and only a higher one for 25. It found one for 1 of the 2 that had none.", "In 14 random cases with no spin in the narrower cells, VASP's r²SCAN+rVV10 gave the saddles' heights over their two ends within 0.008 eV of this program's on average (1.0% of their mean size), and 0.04 eV at worst."], "search": "The learned potential PET-MAD relaxed 72 starts, and then 32 changes to the lowest. Some were set aside, as it bonded to a spectator (58 starts); a spectator rose out of contact with the slab (1 start). Another learned potential relaxed the lowest again. DFT relaxed 5 of the proposed structures.", "reaction": "Co(solid) + HCl(g) → CoCl* + 0.5 H2(g)", "its_energy_eV": {"covered": {"rev-vdW-DF2": 0.34, "optB88-vdW": 0.17, "RPBE": 0.43, "range": "0.26 eV, 83% of their mean size (0.17 eV without RPBE)", "signs": "agree"}, "clean": {"rev-vdW-DF2": -0.55, "optB88-vdW": -0.66, "RPBE": -0.61}}, "rise_from_the_clean_face_eV": {"rev-vdW-DF2": 0.89, "r²SCAN+rVV10": 1.03, "optB88-vdW": 0.84, "RPBE": 1.04, "range": "0.20 eV, 21% of their mean size (0.19 eV without RPBE)", "signs": "agree"}, "in_rev-vdW-DF2": {"bonded": "Co to 2 Al and 2 Co", "bonded_on_the_clean_face": "Co to 2 Al and 2 Co", "bonds_to_the_slab_Å": {"Co1–Co(s)": [2.25, 2.25], "Co1–Al(s)": [2.55, 2.55]}, "own_bonds_Å": {"Co1–Cl2": 2.09}, "bader_charge_e": -0.49, "bader_charges_e": {"Co1": -0.0, "Cl2": -0.49}, "work_function_eV": {"the_layer_alone": 5.31, "with_it": 5.87}, "moment_of_the_cell_μB": 3.53, "wavenumbers_cm-1": "25 48 127 161 164 434", "to_the_nearest_spectators_Å": ["Co1–Cl(l) 3.45", "Co1–Cl(l) 3.46", "Co1–Cl(l) 4.26"], "structure_Å": "Co1 0.00 0.00 1.54; Cl2 0.05 0.03 3.63; Al(s) -1.68 1.17 0.01; Al(s) 1.66 -1.18 0.01; Co(s) -0.81 -1.13 -0.23; Co(s) 0.80 1.13 -0.23; Cl(l) -1.78 2.95 1.80; Cl(l) 1.76 -2.96 1.80; Cl(l) 1.63 3.92 1.84"}, "notes": ["The solid metal has r²SCAN+rVV10's own change with spin, which is larger than rev-vdW-DF2's. So no energy against it is given in that method where the surface takes rev-vdW-DF2's."], "doubts": ["Some of these results are doubtful; see the notes after them."], "notes_on_the_results": {"doubts": ["CoCl* has a moment, but r²SCAN+rVV10 would make the whole slab a magnet. So that method ran without spin, and its energy includes rev-vdW-DF2's change with spin, of -0.51 eV.", "CoCl* on the clean face has a moment, but r²SCAN+rVV10 would make the whole slab a magnet. So that method ran without spin, and its energy includes rev-vdW-DF2's change with spin, of -0.49 eV.", "CoCl* on the clean face had the program's warning on its electronic state: lower energy magnetic state."]}, "run_times": ["a search for a fragment's layers with the learned potential PET-MAD (80 atoms): 1,915 s on 16 vCPUs (AMD EPYC).", "anneals by molecular dynamics, and relaxations with a learned potential, and not DFT (70 atoms): 101 s on one shared H100.", "relaxations with a learned potential, and not DFT, 2 runs (70 to 72 atoms): 1 to 2 s each on one shared H100.", "rev-vdW-DF2 relaxation of a slab in our DFT code, 10 runs (70 to 72 atoms): 36 to 424 s each on 16 vCPUs (AMD EPYC, Intel Xeon).", "rev-vdW-DF2 single point on a slab in our DFT code, with a search for lower electronic states, 4 runs (70 to 72 atoms): 23 to 773 s each on 16 vCPUs (AMD EPYC, Intel Xeon).", "a search for a fragment's poses with the learned potential PET-MAD (66 atoms): 96 s on 16 vCPUs (AMD EPYC).", "a search for a fragment's poses among spectators with the learned potential PET-MAD (72 atoms): 240 s on 16 vCPUs (AMD EPYC).", "r²SCAN+rVV10 single point on a slab in our DFT code, with a search for lower electronic states, 2 runs (70 to 72 atoms): 139 to 267 s each on 16 vCPUs (AMD EPYC, Intel Xeon).", "optB88-vdW single point on a slab in our DFT code, with a search for lower electronic states, 2 runs (70 to 72 atoms): 33 to 187 s each on 16 vCPUs (AMD EPYC).", "RPBE single point on a slab in our DFT code, with a search for lower electronic states, 2 runs (70 to 72 atoms): 32 to 612 s each on 16 vCPUs (AMD EPYC, Intel Xeon).", "rev-vdW-DF2 force constants of an adsorbate by finite differences in our DFT code (72 atoms): 175 s on 16 vCPUs (AMD EPYC)."]}